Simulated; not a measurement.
{"formula": "Hf2MoAl", "space_group": "P4/mmm", "property": "relaxed structure and formation energy", "method": {"name": "r²SCAN", "program": "dft", "known_error": "On alloys and other crystals with few anions or none in our tests, it missed measured formation enthalpies by 0.05 eV per atom and volumes by 1.5% on average. Its competing phases and elements may have used any of our builds. Put on one zero, their energies agreed within 0.13 meV per atom in nine of ten, but about one magnetic run in fifty ended in another state."}, "notes": ["A learned potential took the relaxation's first steps, and DFT finished it. No distortion of lower symmetry was looked for, except any that an order of spins or orbitals brings, so the crystal may be unstable against one.", "The values with spin–orbit coupling rest on a further run, with no atom moved. All the others leave it out.", "The hull is built from a list of measured and predicted phases of these elements, in the same method. Most of those were relaxed by a learned potential and then loosely by DFT, which in a few left the potential's cell as it was.", "In our tests the cohesive energies of 22 transition metals missed by 0.4 eV per atom on average, and a compound carries its elements' errors in proportion.", "The states at the Fermi level are averaged over about 0.1 eV.", "The formation energy is relative to hcp Hf, bcc Mo and fcc Al."], "caution": "Some of these results are doubtful; see the notes after them.", "structure": {"cell": {"a": 3.409, "c": 6.399}, "sites": [["Hf", "2g", 0, 0, 0.2374], ["Mo", "1c", 0.5, 0.5, 0], ["Al", "1d", 0.5, 0.5, 0.5]], "relaxed_in": "r²SCAN", "before_relaxation": {"source": "a calculated one from the Open Quantum Materials Database", "space_group": "P4/mmm", "cell": {"a": 3.416, "c": 6.408}, "sites": [["Hf", "2g", 0, 0, 0.2381], ["Mo", "1c", 0.5, 0.5, 0], ["Al", "1d", 0.5, 0.5, 0.5]]}}, "values": {"formation_energy_eV_per_atom": -0.323, "energy_above_hull_meV_per_atom": 0, "cohesive_energy_eV_per_atom": 5.81, "band_gap_eV": 0.0, "states_at_fermi_level_per_eV_per_atom": 0.51, "unenhanced_sommerfeld_coefficient_mJ_per_K2_per_mol_of_atoms": 1.21, "density_g_per_cm3": 10.72, "volume_Å3_per_atom": 18.59, "magnetic_order": "none", "formation_energy_with_spin_orbit_eV_per_atom": -0.328, "band_gap_with_spin_orbit_eV": 0.0, "states_at_fermi_level_with_spin_orbit_per_eV_per_atom": 0.53, "dimensions_of_bonding": 3, "is_polar": false, "nearest_neighbours_Å": {"Hf–Mo": 2.85, "Hf–Al": 2.94}, "neighbours": {"Hf": "4 Mo at 2.85 Å, 4 Al at 2.94 Å and 6 Hf (1 at 3.04, 1 at 3.36 and 4 at 3.41 Å)", "Mo": "8 Hf at 2.85 Å and 2 Al at 3.20 Å", "Al": "8 Hf at 2.94 Å and 2 Mo at 3.20 Å"}, "shortest_distances_of_other_pairs_Å": {"Mo–Mo": 3.41, "Al–Al": 3.41}, "lowest_mixture_of_other_formulas": [{"formula": "Hf4Al3", "space_group": "P6/mmm", "share_of_atoms": 0.583, "formation_energy_eV_per_atom": -0.446, "structure_is_from": "the Materials Project"}, {"formula": "HfMo2", "space_group": "Fd-3m", "share_of_atoms": 0.375, "formation_energy_eV_per_atom": -0.166, "structure_is_from": "the Materials Project"}, {"formula": "Hf", "share_of_atoms": 0.042}], "energy_above_that_mixture_meV_per_atom": -1}, "notes_on_the_results": {"notes": ["Learned potentials relaxed some other structures of this formula and put them higher, and DFT didn't calculate them, so one may still be lower. The nearest is in space group Fm-3m, and is estimated to lie about 40 meV per atom higher.", "The relaxed crystal is itself among the listed phases, one from OQMD.", "No lower state came from starting with parallel or opposed spins."]}, "run_times": {"relaxation_and_ground_state": ["The learned potential PET-MAD, first guess at the structure, which DFT may not use (4 atoms): 11 s on 4 vCPUs (AMD EPYC).", "r²SCAN single point, 10 runs: from 5 s (4 atoms, 400 k-points, light settings) to 22 s (8 atoms, 250 k-points, spin-polarised, light settings) on 4 vCPUs (AMD EPYC), summing to 1.7 min.", "r²SCAN relaxation (4 atoms, 486 k-points, 5 steps): 11 s on 4 vCPUs (AMD EPYC).", "r²SCAN relaxation (4 atoms, 2,744 k-points, 5 steps): 10 s on 16 vCPUs (AMD EPYC).", "r²SCAN single point with band energies (4 atoms, 576 k-points, bands at 269 k-points): 14 s on 4 vCPUs (AMD EPYC).", "r²SCAN single point with density of states (4 atoms, 1,728 k-points): 13 s on 4 vCPUs (AMD EPYC).", "r²SCAN+SOC single point with density of states (4 atoms, 1,728 k-points): 14 s on 16 vCPUs (AMD EPYC).", "Together these used 16 vCPU-minutes."]}}